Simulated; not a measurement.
{"formula": "La8SiSe4S3", "space_group": "R-3m", "property": "electric field gradients and quadrupole couplings", "method": {"name": "r²SCAN+rVV10", "program": "dft", "known_error": "In our tests on 74 crystals, 83 quadrupole couplings of various elements lay typically 10% from the measured ones, and within 25% four times in five, though small ones can be far off."}, "notes": ["The gradients are for atoms at rest. Vzz is the tensor's principal value of largest size. A coupling is the size of eQVzz/h, for the isotope's tabulated quadrupole moment Q (Stone, IAEA, INDC(NDS)-0833, 2021). A site's number counts its element's sites in the structure's order."], "caution": "Some of these results are doubtful; see the notes after them.", "structure": {"cell": {"a": 8.48, "c": 21.114}, "sites": [["La", "6c", 0, 0, 0.2558], ["La", "18h", 0.1666, 0.8334, 0.5884], ["Si", "3a", 0, 0, 0], ["Se", "3b", 0, 0, 0.5], ["Se", "9d", 0.5, 0, 0.5], ["S", "9e", 0.5, 0, 0]], "relaxed_in": "r²SCAN+rVV10", "starting_structure": "a calculated one from the Alexandria database"}, "values": {"sites": {"La1": {"Vzz_1e21_V_per_m2": -0.43, "asymmetry": 0.0, "Vzz_axis": "along c", "isotope": "139La", "quadrupole_coupling_size_MHz": 2.13, "highest_NQR_line_MHz": 0.456}, "La2": {"Vzz_1e21_V_per_m2": -5.86, "asymmetry": 0.07, "Vzz_axis": "along its bonds to Se and Si", "isotope": "139La", "quadrupole_coupling_size_MHz": 29.2, "highest_NQR_line_MHz": 6.25}, "Si": {"Vzz_1e21_V_per_m2": 0.06, "asymmetry": 0.0}, "Se1": {"Vzz_1e21_V_per_m2": 0.58, "asymmetry": 0.0}, "Se2": {"Vzz_1e21_V_per_m2": -1.85, "asymmetry": 0.61}, "S": {"Vzz_1e21_V_per_m2": -0.76, "asymmetry": 0.38, "isotope": "33S", "quadrupole_coupling_size_MHz": 1.28, "highest_NQR_line_MHz": 0.657}}}, "ground_state": {"method": "r²SCAN+rVV10", "program": "dft", "energy_above_hull_meV_per_atom": 6, "magnetic_order": "none"}, "notes_on_the_results": {"notes": ["At La1, a coarser mesh of k-points changes the gradient by 5%.", "At Si, Se1, Se2 and S, a coarser mesh of k-points may change the gradient by up to a quarter, or by 0.04 × 10²¹ V/m² where it is small."]}, "run_times": {"this_property": ["r²SCAN+rVV10 single point with electric field gradients, 2 runs (16 atoms): 16 s (6×6×6 k-mesh) and 24 s (432 k-points) on 16 vCPUs (AMD EPYC)."]}}